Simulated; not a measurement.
{"formula": "MgGaO(BO3)", "space_group": "Pnma", "property": "orbital make-up of the electronic states", "method": {"name": "r²SCAN, with Löwdin's projections of the states", "program": "our DFT code", "known_error": "In our tests on 61 crystals, our DFT code and VASP agreed within 0.05 eV on a centre and 1 point on a share nine times in ten, but another choice of orbitals often changes a share by 10 to 60% of itself, and typically moves a centre by 0.1 eV, or by 0.3 for an early metal's d and 0.7 for a metal's p."}, "notes": ["Our DFT code projects the states on free atoms' orbitals, made orthogonal by Löwdin's method, and our own script averages over energy, so counts and shares are approximate.", "A shell's centre is the mean energy of the middle 80% of its filled states, over all its element's atoms, and its marks are the means around their 10% and 90% points. Its count includes its share of the bonds, so a formally empty shell has one too.", "What a shell has below the lowest energy that is counted, as in the 2s bands of N, O and F, is left out, so its count can be short.", "Energies are from the valence-band top, and states are counted down to −12 eV, or −17 for Ga 4s. A shell may have gaps between its marks, so its centre is a mean and needn't be a level. Weight in a distant band can pull a mark far out, and the centre too.", "The shares of the highest filled and the lowest empty state are means over any states that are degenerate with them. Those within 0.3 eV can differ, since a flatter band nearby can outweigh that state.", "The remaining notes are on the crystal's structure and ground state.", "The gap in r²SCAN is typically 20 to 30% too narrow, by our tests."], "caution": "Some of these results are doubtful; see the notes after them.", "values": {"filled_shells": {"Ga 4s": {"electrons_per_atom": 0.5, "centre_eV": -6.14, "lower_mark_eV": -7.7, "upper_mark_eV": -3.7}, "Ga 4p": {"electrons_per_atom": 0.7, "centre_eV": -4.25, "lower_mark_eV": -6.9, "upper_mark_eV": -2.1}, "B 2p": {"electrons_per_atom": 1.0, "centre_eV": -4.94, "lower_mark_eV": -6.7, "upper_mark_eV": -3.0}, "O 2p": {"electrons_per_atom": 5.1, "centre_eV": -3.16, "lower_mark_eV": -6.4, "upper_mark_eV": -0.9}}, "shares_within_0.3_eV_of_the_valence_band_top_percent": {"O 2p": 97, "B 2p": 1, "the rest": 2}, "shares_within_0.3_eV_of_the_conduction_band_bottom_percent": {"Ga 4s": 34, "O 2p": 9, "Ga 4p": 2, "B 2p": 1, "the rest": 55}, "shares_of_the_highest_filled_state_percent": {"O 2p": 98, "the rest": 2}, "shares_of_the_lowest_empty_state_percent": {"Ga 4s": 33, "O 2p": 6, "B 2p": 1, "Ga 4p": 1, "the rest": 59}}, "structure": {"cell": {"a": 9.219, "b": 3.061, "c": 9.305}, "sites": [["Mg", "4c", 0.1035, 0.25, 0.1851], ["Ga", "4c", 0.1155, 0.25, 0.5677], ["B", "4c", 0.1657, 0.25, 0.8703], ["O", "4c", 0.008, 0.25, 0.3849], ["O", "4c", 0.0214, 0.25, 0.8706], ["O", "4c", 0.244, 0.25, -0.0002], ["O", "4c", 0.2419, 0.25, 0.7401]], "relaxed_in": "r²SCAN", "starting_structure": "a calculated one from the Materials Project"}, "ground_state": {"method": "r²SCAN", "program": "our DFT code", "energy_above_hull_meV_per_atom": 0, "magnetic_order": "none"}, "notes_on_the_results": {"notes": ["The rest of the states lies in shells that aren't named, such as most elements' outer s, or in no orbital, as between the atoms. At the conduction-band bottom it is so large that the named shells are a poor description. Most metals' empty p shells aren't projected on, so their neighbours' counts and shares take in part of that weight."]}, "run_times": {"this_property": ["Our DFT code, r²SCAN single point with density of states (28 atoms, 72 k-points, 648-point k-mesh for the density of states): 47 s on 16 vCPUs (Intel Xeon)."]}}